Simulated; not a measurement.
{"formula": "SrGeO3", "space_group": "C2/c", "property": "infrared spectrum", "method": {"name": "r²SCAN, from the harmonic vibrations at Γ and the Born charges", "program": "dft", "known_error": "In our tests of r²SCAN on 200 measured infrared and Raman lines of 41 crystals, half of the frequencies were within 1.6% and nine in ten within 7%, soft ones worst, but no intensity was compared with a measurement."}, "notes": ["By symmetry, the optical modes are 20Ag + 22Bg, seen in Raman spectra alone; and 22Au + 23Bu, seen in infrared spectra alone.", "The lines are at their harmonic, transverse frequencies. Stability away from Γ wasn't calculated. Only some are described one by one, mostly the strongest. Intensities are areas, averaged over directions and for a mole of the formula as it's written. A relative one has the largest as 100, and is null where symmetry forbids the line. Brackets give the direction of the field that is absorbed. Only the main shares of the kinetic energy are given. A line with no motion named may still stretch bonds.", "The remaining notes are on the crystal's structure and ground state.", "The gap in r²SCAN is typically 20 to 30% too narrow, by our tests."], "structure": {"cell": {"a": 12.562, "b": 7.273, "c": 11.265, "beta": 111.34}, "sites": [["Sr", "4c", 0.25, 0.25, 0], ["Sr", "8f", 0.0858, 0.2437, 0.4993], ["Ge", "4e", 0, 0.8433, 0.25], ["Ge", "8f", 0.1295, 0.4525, 0.2463], ["O", "4e", 0, 0.3504, 0.25], ["O", "8f", 0.0506, 0.0612, 0.899], ["O", "8f", 0.1161, 0.3011, 0.7486], ["O", "8f", 0.1251, 0.4066, 0.0951], ["O", "8f", 0.2276, 0.4038, 0.3944]], "relaxed_in": "r²SCAN", "starting_structure": "a measured one from the Crystallography Open Database"}, "values": {"infrared_active_lines": 45, "strongest_line_cm-1": 815, "its_intensity_km_per_mol": 524, "total_intensity_km_per_mol": 2495, "highest_polar_longitudinal_frequency_cm-1": 893, "lines": [{"frequency_cm-1": 80, "symmetry": "Bu (⊥ b)", "relative_intensity": 0, "raman_active": false, "kinetic_energy": "Sr 74%, O 16%"}, {"frequency_cm-1": 183, "symmetry": "Bu (⊥ b)", "relative_intensity": 23, "raman_active": false, "kinetic_energy": "Sr 46%, O 37%, Ge 17%"}, {"frequency_cm-1": 266, "symmetry": "Bu (⊥ b)", "relative_intensity": 20, "raman_active": false, "kinetic_energy": "O 89%", "motion": "bends Ge₃O₉ groups"}, {"frequency_cm-1": 271, "symmetry": "Au (∥ b)", "relative_intensity": 30, "raman_active": false, "kinetic_energy": "O 85%", "motion": "bends Ge₃O₉ groups"}, {"frequency_cm-1": 302, "symmetry": "Bu (⊥ b)", "relative_intensity": 29, "raman_active": false, "kinetic_energy": "O 87%", "motion": "bends Ge₃O₉ groups"}, {"frequency_cm-1": 397, "symmetry": "Bu (⊥ b)", "relative_intensity": 25, "raman_active": false, "kinetic_energy": "O 75%, Ge 23%", "motion": "bends Ge₃O₉ groups"}, {"frequency_cm-1": 731, "symmetry": "Bu (⊥ b)", "relative_intensity": 62, "raman_active": false, "kinetic_energy": "O 89%", "motion": "stretches Ge–O"}, {"frequency_cm-1": 740, "symmetry": "Au (∥ b)", "relative_intensity": 63, "raman_active": false, "kinetic_energy": "O 89%", "motion": "stretches Ge–O"}, {"frequency_cm-1": 815, "symmetry": "Bu (⊥ b)", "relative_intensity": 100, "raman_active": false, "kinetic_energy": "O 77%, Ge 23%", "motion": "stretches Ge–O antisymmetrically"}, {"frequency_cm-1": 895, "symmetry": "Bg", "relative_intensity": null, "raman_active": true, "kinetic_energy": "O 76%, Ge 24%", "motion": "stretches Ge–O antisymmetrically"}], "all_absorbing_lines_cm-1": [80, 86, 100, 101, 111, 114, 114, 126, 126, 138, 141, 148, 157, 159, 166, 183, 183, 194, 196, 199, 253, 261, 266, 271, 277, 277, 302, 309, 319, 344, 370, 387, 397, 465, 491, 494, 731, 740, 756, 811, 815, 825, 834, 843, 846], "their_relative_intensities": [0, 0, 0, 3, 1, 1, 3, 3, 0, 1, 1, 1, 6, 7, 5, 0, 23, 5, 0, 0, 0, 1, 20, 30, 0, 1, 29, 2, 20, 1, 1, 1, 25, 0, 19, 18, 62, 63, 0, 0, 100, 1, 12, 4, 4]}, "ground_state": {"method": "r²SCAN", "program": "dft", "energy_above_hull_meV_per_atom": 0, "magnetic_order": "none"}, "notes_on_the_results": {"notes": ["The Born charges, as means over directions and each element's atoms, are 2.46 for Sr, 2.95 for Ge and −1.80 for O."]}, "run_times": {"this_property": ["r²SCAN DFPT Γ-point phonons, permittivity and Born charges with their ground state (30 atoms, 24 k-points, 96-point k-mesh for the field's response in a reduced basis): 13 min on 16 vCPUs (AMD EPYC)."]}}